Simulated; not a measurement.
{"formula": "Ba2HfO4", "space_group": "I4/mmm", "property": "point defect", "of": {"defect": "Al on Hf's site"}, "method": {"name": "HSE06 supercell at one k-point, with the atoms held where r²SCAN left them after a search in PBEsol, and corrected for its size", "program": "VASP 6.6.1, with our DFT code for the band gap and the permittivities, and pydefect 0.10.1 for the correction", "known_error": "Only two deep acceptors' levels were checked, which were 0.06 and 0.13 eV deeper than measured; it binds localised holes less deeply than our study in r²SCAN, by up to 2 eV in the widest gaps."}, "notes": ["Charges from +1 to −1 were calculated, in a supercell of 63 atoms whose images lie 11.1 Å apart. There, at one mean-value k-point, away from Γ, VASP relaxed seven defect structures with PBEsol, and then, with r²SCAN, the best at each charge that the defect held. A relaxation stops, often at its first step in the second functional, once it is predicted to gain under 4 meV more in the first or 8 meV in the second, and that gain is counted. One that runs out of steps may have up to 50 meV left. The size correction (after Kumagai and Oba) uses a static permittivity of 19 to 34 by axis.", "VASP then ran HSE06 on four of the defect's structures and on the perfect cell, with the atoms held. Those are the states that were stable in r²SCAN or might become so, and the hybrid hasn't tested any other charge. The valence-band top is the perfect cell's highest level, moved by r²SCAN's step from its k-point to the true top, and the gap of 4.9 eV is HSE06's by our DFT code. These values leave out spin–orbit coupling, which hardly changes the ground state's gap.", "Each charge's spin was chosen in PBEsol, at a k-point that splits degenerate levels, so a higher one may be the true one. Only the nearest neighbours are listed, so longer bonds may be left out.", "The remaining notes are on the crystal's structure and ground state.", "The gap in r²SCAN is typically 20 to 30% too narrow, by our tests."], "caution": "Some of these results are doubtful; see the notes after them.", "structure": {"cell": {"a": 4.166, "c": 13.482}, "sites": [["Ba", "4e", 0, 0, 0.3524], ["Hf", "2a", 0, 0, 0], ["O", "4c", 0, 0.5, 0], ["O", "4e", 0, 0, 0.1561]], "relaxed_in": "r²SCAN", "starting_structure": "a calculated one from the Materials Project"}, "values": {"host_band_gap_eV": 4.85, "stable_charges": null, "transition_levels": [{"charges": "+1/0", "above_valence_band_eV": null, "below_conduction_band_eV": null}, {"charges": "0/-1", "above_valence_band_eV": 0.79, "below_conduction_band_eV": 4.07}]}, "ground_state": {"method": "r²SCAN", "program": "our DFT code", "energy_above_hull_meV_per_atom": 0, "magnetic_order": "none"}, "notes_on_the_results": {"notes": ["The study in r²SCAN has these doubts. At a charge of +1, but for the move of the valence-band top to HSE06's, holes are bound hardly more deeply than in the perfect crystal, if at all, and may lie on the host. So that charge isn't counted. By this method a hole also traps itself in the perfect crystal, by 0.45 eV, so no more than the rest of its depth binds it to the defect. Whether a charge more positive than 0 is stable isn't known, since that turns on an energy that this method can't give. The hybrid ran only on its structures, so a level beside a charge of +1 isn't settled here either.", "As the Fermi level rises through the gap, the defect's charge seems to go from +1 to 0, then −1. (+1/0) isn't settled, and came out 0.15 eV above the valence-band top and 4.71 eV below the conduction-band bottom. (0/−1) lies 0.79 eV above the valence-band top and 4.07 eV below the conduction-band bottom.", "Counting from the valence-band top, the study from r²SCAN's energies, in the same gap, has (+1/0) unsettled at 0.68 eV; (0/−1) at 1.09 eV. That study's energy at a charge of 0 isn't plain r²SCAN's, whose self-interaction tends to spread a carrier. The trapped hole's energy is taken from its orbital, as calculated in the same structure without that carrier. Not all of that study's levels are settled.", "At a charge of −1, it has 6 O at 1.98 to 2.04 Å, where Hf had 6 O at 2.09 Å. At a charge of 0, with one unpaired electron and 70% of the atoms' spin on one O, it has 6 O at 1.90 to 2.05 Å, where Hf had 6 O at 2.09 Å. At a charge of +1, with two unpaired electrons and 55% of the atoms' spin on two O, it has 6 O at 1.91 to 2.01 Å, where Hf had 6 O at 2.09 Å.", "At a charge of +1, HSE06 leaves a force of 0.7 eV/Å, net of any in the perfect cell, on an atom, so that state might gain up to some tenths of an eV by relaxing. With self-interaction taken out, the study in r²SCAN traps a hole 1.09 eV from the valence-band top, at a charge of 0. Methods can differ by half an eV or more on such a carrier, even on one structure.", "HSE06 often makes so wide a gap too narrow, by a few tenths of an eV or, in the widest, by over 2 eV, so levels may lie further from one edge or both than is given, and one just inside the true gap may be missed."]}, "run_times": {"this_property": ["Our DFT code, r²SCAN single point (7 atoms, 72 k-points): 5 s on 4 vCPUs (AMD EPYC).", "Our DFT code, HSE06 single point with band energies (7 atoms, 75 k-points, bands at 6 k-points): 46 s on 16 vCPUs (AMD EPYC).", "Our DFT code, r²SCAN single point with band energies (7 atoms, 147 k-points, bands at 4 k-points): 6 s on 4 vCPUs (AMD EPYC).", "Our DFT code, r²SCAN DFPT Γ-point phonons, permittivity and Born charges with their ground state (7 atoms, 72 k-points, further k-points of its own for the field's response): 35 s on 4 vCPUs (AMD EPYC).", "pydefect, finite-size charge corrections, 16 runs: 2 to 4 s each on 4 vCPUs, summing to 37 s.", "Its runs, timed or not, include those on the perfect crystal, and the semilocal search for the defect's structures."]}}